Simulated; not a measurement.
{"material": "Si₀.₈₇₅Sn₀.₁₂₅/Si₀.₃₄₃₇₅Ge₀.₅₆₂₅Sn₀.₀₉₃₇₅ on Ge(001)", "family": "junctions of silicon, germanium and tin", "design": {"substrate": "Ge", "face": "001", "first": "Si0.875Sn0.125", "second": "Si0.34375Ge0.5625Sn0.09375"}, "junction": "Si₀.₈₇₅Sn₀.₁₂₅/Si₀.₃₄₃₇₅Ge₀.₅₆₂₅Sn₀.₀₉₃₇₅ on Ge(001)", "substrate": "Ge", "face": "001", "method": "VASP 6.6.1, with our DFT code for larger cells. Each layer is strained to the substrate's lattice and relaxed in r²SCAN+rVV10. Its band edges are HSE06's, plus the shift that spin–orbit coupling gives the valence edge in r²SCAN. A superlattice of the two, relaxed in r²SCAN, lines them up. An alloy's conduction edge is the centre of its lowest unfolded valley. An alloy's valence edge comes from the centre of its cell's three top levels, split again by the standard three-band formula, with its parents' calculated splitting under this strain and the cell's own strength of spin–orbit coupling. For both layers, our DFT code then relaxed the small cell and several random ones of 256 atoms in r²SCAN+rVV10, under the same strain, and calculated their levels in HSE06. The random cells' mean edges take the place of the small cell's. They are lined up with that cell by the mean potential at their atoms. The two programs' energies are matched at the small cell's highest filled and lowest empty levels, and our DFT code's unfolded weights are scaled to match VASP's in the small cell. The superlattice, the spin–orbit shift and the structures that are shown are the small cell's. In each random cell, the top levels that the strain leaves within 0.1 eV of the highest are averaged and split again, and a valley's centre leaves out levels over 1 eV above its median.", "check_against_measurements": {"summary": "Against 19 measured junctions on (001), the barrier for holes missed by 0.10 eV on average, which passed narrowly. Most were measured by only one laboratory each, 17 have pure silicon as one side, and only three differ in tin, by up to 10%. The four barriers for electrons all join silicon to alloys with at most 35% germanium, so those in germanium-rich or tin alloys are unchecked, as are junctions of germanium with its tin alloys, the (110) face and the gaps.", "properties": {"barrier for holes": {"bar": "met", "least_change_taken_as_resolved": "0.2 eV"}, "barrier for electrons": {"bar": "missed, with only four measured junctions against the six needed, though those were 0.05 eV off on average", "least_change_taken_as_resolved": "0.2 eV"}}}, "limits": "The atoms are at rest and the interfaces abrupt. Each layer is taken as coherent and uniform, whether or not it could be grown so. This method's gaps are mostly too small, by up to about 0.3 eV in cubic III–V compounds, 0.5 in cubic II–VI ones and 0.9 in ZnO, so it can close a narrow gap that is really open. The random cells' standard errors are only from the scatter between them, and their edges aren't known to have converged with their size. A widely spread valley's centre is only a rough stand-in for a band edge, since real states lie below it. It depends a little on how the two programs' energies are matched, and on how far up its levels are counted. Alloys of very unlike anions can have partly localised states above their valence edge. The check against measurements was made without the larger cells, so it doesn't test that step.", "definition": "A barrier is the step in energy that a carrier meets in passing from the first layer into the second, as the mean of the superlattice's two interfaces. For electrons it is the second layer's conduction edge less the first's, and for holes the first layer's valence edge less the second's.", "barriers_eV": {"HSE06": {"electrons": 0.436, "holes": -0.227}, "HSE06 with spin–orbit coupling": {"electrons": 0.436, "holes": -0.29}}, "alignment_as_calculated": "of type II, with electrons in the first layer and holes in the second, whose edges lie 0.44 eV apart", "first_layer": {"material": "Si0.875Sn0.125", "cell": "one special quasirandom structure of 32 atoms, and 4 random cells of 256 for its edges", "unstrained_a_by_Vegards_law_A": 5.569, "mean_strain_in_plane_percent": 1.45, "strain_along_growth_axis_percent": -1.25, "mean_tensile_stress_in_plane_GPa": 2.4, "mean_bond_lengths_A": {"Si–Si": 2.387, "Si–Sn": 2.549, "Sn–Sn": 2.704}, "band_gap_eV": {"HSE06": 0.76, "HSE06 with spin–orbit coupling": 0.733}, "standard_errors_of_the_random_cells_mean_eV": {"valence_edge": 0.008, "conduction_edge": 0.003, "gap": 0.007}, "HSE06_valleys_above_conduction_edge_eV": {"Δ": [0.23, 0.23, 0.0], "X": [0.34, 0.34, 0.15], "L": [0.81, 0.81, 0.81, 0.81], "Γ": [1.9]}, "splitting_of_top_two_valence_bands_from_its_parents_under_this_strain_eV": 0.15, "small_cells_own_highest_level_above_the_valence_edge_eV": 0.033, "structure_before_relaxing": {"cell_A": [[7.99, 0.0, 0.0], [0.0, 7.99, 0.0], [0.0, 0.0, 10.988]], "symbols": ["Si", "Si", "Si", "Si", "Si", "Si", "Si", "Si", "Si", "Si", "Si", "Si", "Si", "Si", "Si", "Si", "Si", "Si", "Si", "Sn", "Si", "Sn", "Si", "Sn", "Si", "Si", "Si", "Si", "Si", "Si", "Sn", "Si"], "positions_A": [[0.0, 0.0, 0.687], [1.998, 0.0, 2.06], [1.998, 1.998, 3.434], [0.0, 1.998, 4.807], [0.0, 0.0, 6.181], [1.998, 0.0, 7.554], [1.998, 1.998, 8.928], [0.0, 1.998, 10.301], [0.0, 3.995, 0.687], [1.998, 3.995, 2.06], [1.998, 5.993, 3.434], [0.0, 5.993, 4.807], [0.0, 3.995, 6.181], [1.998, 3.995, 7.554], [1.998, 5.993, 8.928], [0.0, 5.993, 10.301], [3.995, 0.0, 0.687], [5.993, 0.0, 2.06], [5.993, 1.998, 3.434], [3.995, 1.998, 4.807], [3.995, 0.0, 6.181], [5.993, 0.0, 7.554], [5.993, 1.998, 8.928], [3.995, 1.998, 10.301], [3.995, 3.995, 0.687], [5.993, 3.995, 2.06], [5.993, 5.993, 3.434], [3.995, 5.993, 4.807], [3.995, 3.995, 6.181], [5.993, 3.995, 7.554], [5.993, 5.993, 8.928], [3.995, 5.993, 10.301]]}, "structure_after_relaxing": {"cell_A": [[7.99, 0.0, 0.0], [0.0, 7.99, 0.0], [0.0, 0.0, 10.999]], "symbols": ["Si", "Si", "Si", "Si", "Si", "Si", "Si", "Si", "Si", "Si", "Si", "Si", "Si", "Si", "Si", "Si", "Si", "Si", "Si", "Sn", "Si", "Sn", "Si", "Sn", "Si", "Si", "Si", "Si", "Si", "Si", "Sn", "Si"], "positions_A": [[0.022, -0.0, 0.688], [1.962, -0.016, 2.089], [1.883, 2.011, 3.317], [0.04, 2.011, 4.75], [0.131, -0.009, 6.032], [1.947, -0.039, 7.556], [1.886, 1.997, 8.835], [0.029, 2.025, 10.323], [0.043, 4.007, 0.712], [1.963, 4.008, 2.09], [1.976, 5.968, 3.437], [0.022, 5.975, 4.778], [0.025, 4.002, 6.128], [1.963, 4.027, 7.563], [1.967, 5.988, 8.972], [0.131, 5.984, 10.435], [3.975, -0.088, 0.812], [6.03, -0.037, 2.063], [6.11, 1.994, 3.343], [3.962, 2.007, 4.761], [3.849, -0.114, 6.164], [6.025, 0.069, 7.463], [6.119, 2.125, 8.925], [3.981, 2.018, 10.327], [3.96, 4.089, 0.838], [6.032, 4.03, 2.067], [6.016, 5.992, 3.465], [3.972, 5.964, 4.793], [3.98, 4.085, 6.258], [6.036, 3.941, 7.464], [5.998, 5.89, 9.078], [3.849, 5.981, 10.45]]}}, "second_layer": {"material": "Si0.34375Ge0.5625Sn0.09375", "cell": "one special quasirandom structure of 32 atoms, and 4 random cells of 256 for its edges", "unstrained_a_by_Vegards_law_A": 5.658, "mean_strain_in_plane_percent": -0.14, "strain_along_growth_axis_percent": -0.04, "mean_tensile_stress_in_plane_GPa": -0.1, "mean_bond_lengths_A": {"Ge–Ge": 2.455, "Ge–Sn": 2.572, "Si–Ge": 2.41, "Si–Si": 2.379, "Si–Sn": 2.544}, "band_gap_eV": {"HSE06": 0.97, "HSE06 with spin–orbit coupling": 0.879}, "standard_errors_of_the_random_cells_mean_eV": {"valence_edge": 0.004, "conduction_edge": 0.002, "gap": 0.005}, "HSE06_valleys_above_conduction_edge_eV": {"Δ": [0.0, 0.0, 0.02], "L": [0.12, 0.12, 0.12, 0.12], "X": [0.12, 0.12, 0.14], "Γ": [0.66]}, "splitting_of_top_two_valence_bands_from_its_parents_under_this_strain_eV": 0.014, "small_cells_own_highest_level_above_the_valence_edge_eV": 0.041, "structure_before_relaxing": {"cell_A": [[7.99, 0.0, 0.0], [0.0, 7.99, 0.0], [0.0, 0.0, 11.331]], "symbols": ["Ge", "Ge", "Ge", "Ge", "Ge", "Si", "Ge", "Ge", "Ge", "Ge", "Si", "Ge", "Si", "Ge", "Ge", "Ge", "Ge", "Si", "Sn", "Si", "Si", "Sn", "Ge", "Si", "Sn", "Ge", "Si", "Si", "Ge", "Si", "Ge", "Si"], "positions_A": [[0.0, 0.0, 0.708], [1.998, 0.0, 2.125], [1.998, 1.998, 3.541], [0.0, 1.998, 4.957], [0.0, 0.0, 6.374], [1.998, 0.0, 7.79], [1.998, 1.998, 9.206], [0.0, 1.998, 10.623], [0.0, 3.995, 0.708], [1.998, 3.995, 2.125], [1.998, 5.993, 3.541], [0.0, 5.993, 4.957], [0.0, 3.995, 6.374], [1.998, 3.995, 7.79], [1.998, 5.993, 9.206], [0.0, 5.993, 10.623], [3.995, 0.0, 0.708], [5.993, 0.0, 2.125], [5.993, 1.998, 3.541], [3.995, 1.998, 4.957], [3.995, 0.0, 6.374], [5.993, 0.0, 7.79], [5.993, 1.998, 9.206], [3.995, 1.998, 10.623], [3.995, 3.995, 0.708], [5.993, 3.995, 2.125], [5.993, 5.993, 3.541], [3.995, 5.993, 4.957], [3.995, 3.995, 6.374], [5.993, 3.995, 7.79], [5.993, 5.993, 9.206], [3.995, 5.993, 10.623]]}, "structure_after_relaxing": {"cell_A": [[7.99, 0.0, 0.0], [0.0, 7.99, 0.0], [0.0, 0.0, 11.311]], "symbols": ["Ge", "Ge", "Ge", "Ge", "Ge", "Si", "Ge", "Ge", "Ge", "Ge", "Si", "Ge", "Si", "Ge", "Ge", "Ge", "Ge", "Si", "Sn", "Si", "Si", "Sn", "Ge", "Si", "Sn", "Ge", "Si", "Si", "Ge", "Si", "Ge", "Si"], "positions_A": [[-0.016, -0.027, 0.725], [2.008, -0.03, 2.148], [2.006, 2.003, 3.578], [0.09, 2.028, 5.058], [0.127, -0.022, 6.335], [2.025, -0.021, 7.74], [2.018, 1.951, 9.152], [0.015, 2.002, 10.63], [0.038, 4.02, 0.732], [1.932, 4.023, 2.234], [2.008, 5.988, 3.571], [0.008, 5.976, 4.932], [-0.014, 4.022, 6.408], [1.986, 4.016, 7.772], [2.02, 6.038, 9.15], [0.033, 5.986, 10.592], [4.013, -0.03, 0.659], [5.981, -0.116, 2.067], [5.977, 1.953, 3.566], [3.892, 1.986, 5.029], [3.862, -0.022, 6.271], [5.966, -0.001, 7.722], [5.981, 2.093, 9.225], [3.99, 1.919, 10.548], [3.958, 4.009, 0.674], [6.061, 4.113, 2.153], [5.975, 6.04, 3.558], [3.978, 6.008, 4.907], [4.007, 4.018, 6.349], [6.001, 4.0, 7.761], [5.982, 5.898, 9.221], [3.975, 6.06, 10.515]]}}, "superlattice_before_relaxing": {"cell_A": [[7.99, 0.0, 0.0], [0.0, 7.99, 0.0], [0.0, 0.0, 33.465]], "symbols": ["Si", "Si", "Si", "Si", "Si", "Si", "Si", "Si", "Si", "Si", "Si", "Si", "Si", "Si", "Si", "Si", "Si", "Si", "Si", "Sn", "Si", "Sn", "Si", "Sn", "Si", "Si", "Si", "Si", "Si", "Si", "Sn", "Si", "Si", "Si", "Si", "Si", "Si", "Si", "Si", "Si", "Si", "Si", "Si", "Sn", "Si", "Si", "Si", "Si", "Ge", "Ge", "Ge", "Ge", "Ge", "Si", "Ge", "Ge", "Ge", "Ge", "Si", "Ge", "Si", "Ge", "Ge", "Ge", "Ge", "Si", "Sn", "Si", "Si", "Sn", "Ge", "Si", "Sn", "Ge", "Si", "Si", "Ge", "Si", "Ge", "Si", "Ge", "Ge", "Ge", "Ge", "Ge", "Ge", "Si", "Ge", "Ge", "Si", "Sn", "Si", "Sn", "Ge", "Si", "Si"], "positions_A": [[0.022, 7.99, 0.688], [1.962, 7.974, 2.089], [1.883, 2.011, 3.317], [0.04, 2.011, 4.75], [0.131, 7.981, 6.032], [1.947, 7.951, 7.556], [1.886, 1.997, 8.835], [0.029, 2.025, 10.323], [0.043, 4.007, 0.712], [1.963, 4.008, 2.09], [1.976, 5.968, 3.437], [0.022, 5.975, 4.778], [0.025, 4.002, 6.128], [1.963, 4.027, 7.563], [1.967, 5.988, 8.972], [0.131, 5.984, 10.435], [3.975, 7.902, 0.812], [6.03, 7.953, 2.063], [6.11, 1.994, 3.343], [3.962, 2.007, 4.761], [3.849, 7.876, 6.164], [6.025, 0.069, 7.463], [6.119, 2.125, 8.925], [3.981, 2.018, 10.327], [3.96, 4.089, 0.838], [6.032, 4.03, 2.067], [6.016, 5.992, 3.465], [3.972, 5.964, 4.793], [3.98, 4.085, 6.258], [6.036, 3.941, 7.464], [5.998, 5.89, 9.078], [3.849, 5.981, 10.45], [0.022, 7.99, 11.687], [1.962, 7.974, 13.087], [1.883, 2.011, 14.315], [0.04, 2.011, 15.749], [0.043, 4.007, 11.711], [1.963, 4.008, 13.088], [1.976, 5.968, 14.436], [0.022, 5.975, 15.777], [3.975, 7.902, 11.811], [6.03, 7.953, 13.062], [6.11, 1.994, 14.342], [3.962, 2.007, 15.76], [3.96, 4.089, 11.837], [6.032, 4.03, 13.066], [6.016, 5.992, 14.463], [3.972, 5.964, 15.792], [7.974, 7.963, 17.223], [2.008, 7.96, 18.646], [2.006, 2.003, 20.076], [0.09, 2.028, 21.556], [0.127, 7.969, 22.833], [2.025, 7.969, 24.238], [2.018, 1.951, 25.65], [0.015, 2.002, 27.128], [0.038, 4.02, 17.23], [1.932, 4.023, 18.732], [2.008, 5.988, 20.069], [0.008, 5.976, 21.43], [7.976, 4.022, 22.906], [1.986, 4.016, 24.269], [2.02, 6.038, 25.648], [0.033, 5.986, 27.09], [4.013, 7.96, 17.157], [5.981, 7.874, 18.565], [5.977, 1.953, 20.064], [3.892, 1.986, 21.527], [3.862, 7.969, 22.768], [5.966, 7.99, 24.22], [5.981, 2.093, 25.723], [3.99, 1.919, 27.046], [3.958, 4.009, 17.172], [6.061, 4.113, 18.651], [5.975, 6.04, 20.055], [3.978, 6.008, 21.405], [4.007, 4.018, 22.847], [6.001, 4.0, 24.259], [5.982, 5.898, 25.719], [3.975, 6.06, 27.013], [7.974, 7.963, 28.534], [2.008, 7.96, 29.958], [2.006, 2.003, 31.388], [0.09, 2.028, 32.867], [0.038, 4.02, 28.541], [1.932, 4.023, 30.044], [2.008, 5.988, 31.38], [0.008, 5.976, 32.742], [4.013, 7.96, 28.468], [5.981, 7.874, 29.876], [5.977, 1.953, 31.375], [3.892, 1.986, 32.838], [3.958, 4.009, 28.484], [6.061, 4.113, 29.963], [5.975, 6.04, 31.367], [3.978, 6.008, 32.716]]}, "superlattice_after_relaxing": {"cell_A": [[7.99, 0.0, 0.0], [0.0, 7.99, 0.0], [0.0, 0.0, 33.465]], "symbols": ["Si", "Si", "Si", "Si", "Si", "Si", "Si", "Si", "Si", "Si", "Si", "Si", "Si", "Si", "Si", "Si", "Si", "Si", "Si", "Sn", "Si", "Sn", "Si", "Sn", "Si", "Si", "Si", "Si", "Si", "Si", "Sn", "Si", "Si", "Si", "Si", "Si", "Si", "Si", "Si", "Si", "Si", "Si", "Si", "Sn", "Si", "Si", "Si", "Si", "Ge", "Ge", "Ge", "Ge", "Ge", "Si", "Ge", "Ge", "Ge", "Ge", "Si", "Ge", "Si", "Ge", "Ge", "Ge", "Ge", "Si", "Sn", "Si", "Si", "Sn", "Ge", "Si", "Sn", "Ge", "Si", "Si", "Ge", "Si", "Ge", "Si", "Ge", "Ge", "Ge", "Ge", "Ge", "Ge", "Si", "Ge", "Ge", "Si", "Sn", "Si", "Sn", "Ge", "Si", "Si"], "positions_A": [[0.004, 7.924, 0.777], [1.996, 7.929, 2.063], [1.886, 2.03, 3.217], [0.059, 2.02, 4.696], [0.139, 7.981, 5.98], [1.946, 7.953, 7.521], [1.885, 2.005, 8.793], [0.034, 2.043, 10.277], [-0.005, 4.061, 0.691], [1.987, 4.056, 1.982], [2.016, 5.953, 3.416], [0.023, 5.97, 4.718], [0.031, 4.006, 6.085], [1.964, 4.032, 7.528], [1.97, 5.987, 8.938], [0.141, 5.976, 10.404], [3.992, 7.964, 0.731], [5.998, 7.962, 2.073], [6.105, 2.002, 3.331], [3.941, 2.02, 4.716], [3.847, 7.889, 6.133], [6.032, 0.075, 7.429], [6.12, 2.136, 8.893], [3.976, 2.029, 10.295], [4.001, 4.023, 0.69], [6.006, 4.022, 2.039], [5.979, 5.985, 3.439], [3.975, 5.957, 4.796], [3.979, 4.078, 6.237], [6.039, 3.941, 7.428], [5.994, 5.887, 9.054], [3.838, 5.979, 10.436], [0.025, 8.008, 11.607], [1.927, 8.009, 13.036], [1.864, 1.972, 14.385], [-0.031, 1.984, 15.794], [0.058, 4.003, 11.701], [1.954, 3.998, 13.137], [1.944, 6.038, 14.396], [0.007, 6.009, 15.773], [3.966, 7.915, 11.782], [6.058, 7.968, 12.98], [6.127, 1.982, 14.281], [4.027, 1.883, 15.726], [3.94, 4.086, 11.837], [6.034, 4.037, 13.033], [6.044, 6.029, 14.388], [3.986, 6.1, 15.632], [7.965, 7.961, 17.191], [1.969, 7.931, 18.681], [2.0, 2.013, 20.061], [0.087, 2.029, 21.563], [0.132, 7.979, 22.87], [2.033, 7.972, 24.267], [2.026, 1.947, 25.685], [0.023, 2.001, 27.167], [-0.005, 4.021, 17.156], [1.902, 4.037, 18.687], [1.97, 5.963, 20.097], [0.014, 5.964, 21.504], [7.975, 4.004, 22.948], [1.99, 4.006, 24.3], [2.024, 6.034, 25.675], [0.042, 5.98, 27.129], [4.008, 7.825, 17.278], [6.01, 7.833, 18.604], [5.97, 1.945, 20.062], [3.884, 1.985, 21.528], [3.858, 7.966, 22.778], [5.958, 7.99, 24.253], [5.977, 2.095, 25.766], [3.985, 1.924, 27.087], [3.999, 4.138, 17.211], [6.091, 4.134, 18.686], [6.012, 6.032, 20.118], [3.971, 5.998, 21.413], [4.006, 4.011, 22.865], [5.998, 3.992, 24.291], [5.981, 5.889, 25.758], [3.97, 6.045, 27.056], [7.979, 7.961, 28.575], [2.023, 7.96, 29.993], [2.01, 1.956, 31.488], [0.068, 1.96, 32.957], [0.062, 4.016, 28.596], [1.931, 4.012, 30.156], [2.021, 6.024, 31.45], [-0.021, 6.038, 32.752], [4.013, 7.96, 28.49], [5.972, 7.878, 29.9], [5.985, 1.949, 31.412], [3.927, 1.985, 32.918], [3.941, 4.0, 28.552], [6.071, 4.108, 29.994], [5.968, 6.044, 31.376], [4.012, 6.009, 32.779]]}, "run_times": ["r²SCAN+rVV10 relaxation of the 32-atom cell in our DFT code, 2 runs (32 atoms): 12 s each on 16 vCPUs (AMD EPYC, Intel Xeon).", "HSE06 levels of the 32-atom cell in our DFT code, 2 runs (32 atoms): 14 to 17 s each on 16 vCPUs (AMD EPYC).", "r²SCAN+rVV10 relaxation of a random cell of 256 atoms in our DFT code, 8 runs (256 atoms): 85 to 217 s each on 32 vCPUs (AMD EPYC, Intel Xeon).", "HSE06 levels of a random cell of 256 atoms in our DFT code, 3 runs (256 atoms): 14 to 17 s each on one H200.", "HSE06 levels of a random cell of 256 atoms in our DFT code, 5 runs (256 atoms): 18 to 26 s each on one H100."]}